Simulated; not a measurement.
{"formula": "GdAlCO", "space_group": "R-3m", "property": "orbital make-up of the electronic states", "method": {"name": "r²SCAN, with Löwdin's projections of the states", "program": "our DFT code", "known_error": "In our tests on 61 crystals, our DFT code and VASP agreed within 0.05 eV on a centre and 1 point on a share nine times in ten, but another choice of orbitals often changes a share by 10 to 60% of itself, and typically moves a centre by 0.1 eV, or by 0.3 for an early metal's d and 0.7 for a metal's p."}, "notes": ["Our DFT code projects the states on free atoms' orbitals, made orthogonal by Löwdin's method, and our own script averages over energy, so counts and shares are approximate.", "A shell's centre is the mean energy of the middle 80% of its filled states, over all its element's atoms, and its marks are the means around their 10% and 90% points. Its count includes its share of the bonds, so a formally empty shell has one too.", "r²SCAN puts Gd's filled 4f states about 3 eV too high, and its empty ones too low.", "Energies are from the valence-band top, and states are counted down to −12 eV. A shell may have gaps between its marks, so its centre is a mean and needn't be a level. Weight in a distant band can pull a mark far out, and the centre too.", "The shares of the highest filled and the lowest empty state are means over any states that are degenerate with them. Those within 0.3 eV can differ, since a flatter band nearby can outweigh that state.", "The rest of the states lies in shells that aren't named, such as most elements' outer s, or in no orbital, as between the atoms. Most metals' empty p shells aren't projected on, so their neighbours' counts and shares take in part of that weight.", "The d shell of Gd is wide enough to take in part of the neighbours' states, so its weight in the filled states can be too high.", "These states are calculated without spin–orbit coupling, which would split Gd 4f.", "The remaining notes are on the crystal's structure and ground state.", "r²SCAN can choose the wrong magnetic order, or give one to a crystal that really has none."], "caution": "Some of these results are doubtful; see the notes after them.", "structure": {"cell": {"a": 3.502, "c": 31.165}, "sites": [["Gd", "3a", 0, 0, 0], ["Gd", "3b", 0, 0, 0.5], ["Al", "6c", 0, 0, 0.2407], ["C", "6c", 0, 0, 0.1143], ["O", "6c", 0, 0, 0.2988]], "relaxed_in": "r²SCAN", "starting_structure": "a calculated one from the Open Quantum Materials Database"}, "values": {"filled_shells": {"Gd 5d": {"electrons_per_atom": 1.6, "centre_eV": -4.34, "lower_mark_eV": -8.9, "upper_mark_eV": -1.4}, "Gd 4f": {"electrons_per_atom": 7.1, "centre_eV": -4.44, "lower_mark_eV": -5.3, "upper_mark_eV": -3.9}, "Al 3p": {"electrons_per_atom": 1.3, "centre_eV": -5.12, "lower_mark_eV": -10.4, "upper_mark_eV": -1.2}, "C 2p": {"electrons_per_atom": 3.6, "centre_eV": -2.16, "lower_mark_eV": -4.7, "upper_mark_eV": -0.8}, "O 2p": {"electrons_per_atom": 4.9, "centre_eV": -5.48, "lower_mark_eV": -6.8, "upper_mark_eV": -3.7}}, "shares_within_0.3_eV_of_the_valence_band_top_percent": {"C 2p": 81, "Al 3p": 8, "Gd 5d": 3, "Gd 4f": 3, "O 2p": 1, "the rest": 4}, "shares_within_0.3_eV_of_the_conduction_band_bottom_percent": {"Gd 5d": 59, "C 2p": 22, "Al 3p": 7, "O 2p": 2, "the rest": 9}, "shares_of_the_highest_filled_state_percent": {"C 2p": 86, "Al 3p": 7, "Gd 4f": 3, "the rest": 3}, "shares_of_the_lowest_empty_state_percent": {"Gd 5d": 64, "C 2p": 18, "Al 3p": 7, "O 2p": 2, "the rest": 9}, "other_spins_edge_below_the_valence_band_top_eV": 0.45, "other_spins_edge_above_the_conduction_band_bottom_eV": 0.47, "top_and_bottom_have_opposite_spins": false}, "ground_state": {"method": "r²SCAN", "program": "our DFT code", "energy_above_hull_meV_per_atom": 32, "magnetic_order": "ferrimagnetic"}, "notes_on_the_results": {"notes": ["What a shell has below the lowest energy that is counted, as in the 2s bands of N, O and F, is left out, so its count can be short. That limit may run through a band here, so the marks and centres of Al 3p may depend on it.", "The remaining notes are on the crystal's structure and ground state.", "In r²SCAN, a gap as narrow as this crystal's is often half the real one, or less."]}, "run_times": {"this_property": ["Our DFT code, r²SCAN single point with density of states (32 atoms, 75 k-points, 432-point k-mesh for the density of states, spin-polarised): 18 min on 16 vCPUs (Intel Xeon)."]}}